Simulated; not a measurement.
{"formula": "CrOCl", "space_group": "Pmmn", "property": "each d shell's own U and V, and the gap and moments with them", "method": {"name": "linear response for U and V in r²SCAN, starting from the crystal as relaxed in r²SCAN+U+rVV10 (U = 1 eV on Cr)", "program": "dft", "settings": {"element": "Cr"}, "run_in": "r²SCAN+U+V", "as_run": ["The DFT code calculated U and V by linear response in r²SCAN, from small finite shifts of the levels, in the ground state's magnetic order and with no atom moved, and repeated that until they were self-consistent."], "by_quantity": ["band gap, spin moment of Cr: r²SCAN with its own U and V"], "in_general": "U, the repulsion within a d shell, and V, that with the ligands' p shells, come from their occupations' response to shifted levels, self-consistently in r²SCAN, on the ground state's structure and magnetic order. A U belongs to its functional and orbitals, here the 2+ ions'. Gaps missed measured ones by 0.4 eV on average in chlorides, bromides and chalcogenides, and 1 in oxides. MnF₂'s is over 3 eV too narrow. The DFT code calculates the states, their responses and each U and V. Our own scripts take means, gaps and orbitals' shares from its outputs, and the middle of any V that it gives only as a range.", "caveats": ["U and V are calculated, but the orbitals on which they act were chosen here partly for giving gaps nearer to some measured ones, perhaps including this crystal's."]}, "notes": ["The DFT code calculated U and V by linear response in r²SCAN, from small finite shifts of the levels, in the ground state's magnetic order and with no atom moved, and repeated that until they were self-consistent."], "values": {"mean_U_by_linear_response_in_r²SCAN_in_eV": 5.5, "mean_V_to_the_ligands_by_linear_response_in_r²SCAN_in_eV": 0.7, "band_gap_by_r²SCAN+U+V_in_eV": 3.31, "band_gap_by_r²SCAN+U_with_its_own_U_and_no_V_in_eV": 3.16, "largest_moment_of_an_atom_by_r²SCAN+U+V_in_μB": 2.52}, "structure": {"origin_choice": 2, "cell": {"a": 3.19, "b": 3.858, "c": 7.706}, "sites": [["Cr", "2a", 0.25, 0.25, 0.1091], ["O", "2b", 0.25, 0.75, 0.0538], ["Cl", "2b", 0.25, 0.75, 0.6713]], "relaxed_in": "r²SCAN+U+rVV10 (U = 1 eV on Cr)", "starting_structure": "a calculated one from the Materials Project"}, "notes_on_the_results": {"notes": ["U: Cr 5.50 eV. V: Cr–Cl 0.44 eV at 2.33 Å; Cr–O 0.94 eV at 1.98 Å and 0.73 eV at 2.03 Å.", "Even in the doubled cell that was used, the shifted atom repeats every 6.4 Å, so U and V may not have fully converged.", "Raising the d levels of one Cr atom drives electrons out of its shell at 0.193 per eV with the potential held, and at 0.0948 once the other electrons have responded. U is roughly the difference of those two rates' reciprocals.", "Occupations of the natural d orbitals, out of 1: Cr, 4.05 electrons, majority 1.00 × 3, 0.29, 0.27 and minority 0.18 × 2, 0.05 × 3.", "Band gap: U and V give 3.31 eV, the same U alone gives 3.16 eV, and plain r²SCAN gives 1.55 eV.", "Moments within atomic spheres, with U and V, with the same U alone and with neither, in turn: Cr 2.52, 2.54 and 2.44 μB.", "Within 0.3 eV of the k-mesh's band edges, the valence band is 70% Cl p, 16% O p and 13% Cr d, and the conduction band 82% Cr d, 8% Cl p and 3% O p. Here d is counted on the 2+ ions' orbitals.", "The valence band's top has the majority spin, by 0.66 eV, and the conduction band's bottom has the majority spin, by 1.95 eV."]}, "run_times": {"this_calculation": ["r²SCAN+U+V self-consistent Hubbard parameters by finite-difference linear response in the cell and a supercell, with ground states and bands (48 atoms, 4 k-points, spin-polarised): 11 min on 16 vCPUs (AMD EPYC)."]}}